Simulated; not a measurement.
{"formula": "YGaSi", "space_group": "P3m1", "property": "relaxed structure and formation energy", "method": {"name": "r²SCAN", "program": "dft", "known_error": "On alloys and other crystals with few anions or none in our tests, it missed measured formation enthalpies by 0.05 eV per atom and volumes by 1.5% on average. Its competing phases and elements may have used any of our builds. Put on one zero, their energies agreed within 0.13 meV per atom in nine of ten, but about one magnetic run in fifty ended in another state."}, "notes": ["A learned potential took the relaxation's first steps, and DFT finished it. No distortion of lower symmetry was looked for, except any that an order of spins or orbitals brings, so the crystal may be unstable against one.", "The hull is built from a list of measured and predicted phases of these elements, in the same method. Most of those were relaxed by a learned potential and then loosely by DFT, which in a few left the potential's cell as it was.", "In our tests the cohesive energies of 22 transition metals missed by 0.4 eV per atom on average, and a compound carries its elements' errors in proportion.", "The states at the Fermi level are averaged over about 0.1 eV.", "The formation energy is relative to hcp Y (ferromagnetic in r²SCAN, unlike the real metal; the moments lower that metal by about 40 meV per Y atom), α-Ga and diamond Si."], "structure": {"cell": {"a": 4.08, "c": 4.106}, "sites": [["Y", "1a", 0, 0, 0], ["Ga", "1b", "1/3", "2/3", 0.4568], ["Si", "1c", "2/3", "1/3", 0.5371]], "relaxed_in": "r²SCAN", "before_relaxation": {"source": "a calculated one from the Alexandria database", "space_group": "P3m1", "cell": {"a": 4.124, "c": 4.05}, "sites": [["Y", "1a", 0, 0, 0], ["Ga", "1b", "1/3", "2/3", 0.4616], ["Si", "1c", "2/3", "1/3", 0.534]]}}, "values": {"formation_energy_eV_per_atom": -0.705, "energy_above_hull_meV_per_atom": 28, "cohesive_energy_eV_per_atom": 4.58, "band_gap_eV": 0.0, "states_at_fermi_level_per_eV_per_atom": 0.16, "unenhanced_sommerfeld_coefficient_mJ_per_K2_per_mol_of_atoms": 0.38, "density_g_per_cm3": 5.24, "volume_Å3_per_atom": 19.73, "magnetic_order": "none", "dimensions_of_bonding": 3, "is_polar": true, "nearest_neighbours_Å": {"Ga–Si": 2.38, "Y–Ga": 3.01}, "neighbours": {"Y": "6 Ga (3 at 3.01 and 3 at 3.24 Å) and 6 Si (3 at 3.03 and 3 at 3.23 Å)", "Ga": "3 Si at 2.38 Å and 6 Y (3 at 3.01 and 3 at 3.24 Å)", "Si": "3 Ga at 2.38 Å and 6 Y (3 at 3.03 and 3 at 3.23 Å)"}, "lowest_mixture_of_other_formulas": [{"formula": "Y3Ga4Si2", "space_group": "C2/m", "share_of_atoms": 0.75, "formation_energy_eV_per_atom": -0.749, "structure_is_from": "Alexandria"}, {"formula": "Y3Si5", "space_group": "P-62c", "share_of_atoms": 0.222, "formation_energy_eV_per_atom": -0.725, "structure_is_from": "our own calculations"}, {"formula": "Si", "share_of_atoms": 0.028}], "energy_above_that_mixture_meV_per_atom": 18}, "notes_on_the_results": {"notes": ["The crystal lies 28 meV per atom above another structure of this formula, one from Alexandria in space group Imma. That structure has a formation energy of −0.733 eV per atom and 19.8 Å³ per atom, and is listed with 6 atoms in its primitive cell. On its own mesh of k-points, that structure's gap is zero in r²SCAN.", "No lower state came from starting with parallel spins.", "Its electrons could fill whole bands, but these overlap the next by at least 0.71 eV."]}, "run_times": {"relaxation_and_ground_state": ["The learned potential PET-MAD, first guess at the structure, which DFT may not use (3 atoms): 16 s on 4 vCPUs (AMD EPYC).", "r²SCAN single point, 4 runs (3 atoms): from 8 s (675 k-points, light settings) to 12 s (675 k-points, spin-polarised, light settings) on 4 vCPUs (Intel Xeon), summing to 40 s.", "r²SCAN relaxation (3 atoms, 9×9×9 k-mesh, 6 steps): 20 s on 4 vCPUs (Intel Xeon).", "r²SCAN relaxation (3 atoms, 3,888 k-points, 6 steps): 14 s on 16 vCPUs (Intel Xeon).", "r²SCAN single point with band energies (3 atoms, 900 k-points, bands at 394 k-points): 17 s on 4 vCPUs (Intel Xeon).", "Together these used 9.9 vCPU-minutes."]}}